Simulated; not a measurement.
{"formula": "HfTiZnC", "space_group": "R3m", "property": "electric field gradients and quadrupole couplings", "method": {"name": "r²SCAN", "program": "dft", "known_error": "In our tests on 74 crystals, 83 quadrupole couplings of various elements lay typically 10% from the measured ones, and within 25% four times in five, though small ones can be far off."}, "notes": ["The gradients are for atoms at rest. Vzz is the tensor's principal value of largest size. A coupling is the size of eQVzz/h, for the isotope's tabulated quadrupole moment Q (Stone, IAEA, INDC(NDS)-0833, 2021).", "Spin–orbit coupling is left out, which can move the gradients at and beside Hf. In our tests it moved some heavy elements' by next to nothing, and Bi's in Bi₂Se₃ by over half."], "caution": "Some of these results are doubtful; see the notes after them.", "structure": {"cell": {"a": 3.162, "c": 20.549}, "sites": [["Hf", "3a", 0, 0, 0], ["Ti", "3a", 0, 0, 0.4509], ["Zn", "3a", 0, 0, 0.2227], ["C", "3a", 0, 0, 0.7307]], "relaxed_in": "r²SCAN", "starting_structure": "a calculated one from the Alexandria database"}, "values": {"sites": {"Hf": {"Vzz_1e21_V_per_m2": 13.7, "asymmetry": 0.0, "isotope": "177Hf", "quadrupole_coupling_size_MHz": 1113, "highest_NQR_line_MHz": 238}, "Ti": {"Vzz_1e21_V_per_m2": 2.82, "asymmetry": 0.0, "isotope": "49Ti", "quadrupole_coupling_size_MHz": 16.9, "highest_NQR_line_MHz": 3.61}, "Zn": {"Vzz_1e21_V_per_m2": -8.72, "asymmetry": 0.0, "Vzz_axis": "along c", "isotope": "67Zn", "quadrupole_coupling_size_MHz": 25.7, "highest_NQR_line_MHz": 7.72}, "C": {"Vzz_1e21_V_per_m2": 0.23, "asymmetry": 0.0}}}, "ground_state": {"method": "r²SCAN", "program": "dft", "energy_above_hull_meV_per_atom": 78, "magnetic_order": "none"}, "notes_on_the_results": {"notes": ["At Hf, Ti and C, a coarser mesh of k-points may change the gradient by up to a quarter, or by 0.04 × 10²¹ V/m² where it is small."]}, "run_times": {"this_property": ["r²SCAN single point with electric field gradients, 2 runs (4 atoms): 12 s (8,000 k-points) and 21 s (17,150 k-points) on 16 vCPUs (AMD EPYC)."]}}